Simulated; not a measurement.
{"formula": "Rb2MnU2Se6", "space_group": "C2/m", "property": "plasma frequency and Fermi velocity", "method": {"name": "r²SCAN+rVV10", "program": "The DFT code and BoltzTraP2 26.3.1", "known_error": "In our tests on 28 metals, its plasma frequencies missed the measured ones by 13% in the median and were mostly too high, most of all in the magnets Fe and FeSn, at 1.7 and 2.6 times the measured."}, "notes": ["BoltzTraP2 interpolated the bands from 3525 irreducible k-points. The sums over the Fermi surface are at 300 K, without spin–orbit coupling. The plasma frequency is Drude's, unscreened. All electrons are taken to have one mean free path λ, which isn't calculated. Correlations that make electrons heavier are left out.", "In reality an actinide's 5f bands are much changed by spin–orbit coupling and by correlation, which are left out, so these figures are only a rough guide wherever those bands reach the Fermi level.", "These are the figures of the magnetic order that is given, and can change much with that order.", "The remaining notes are on the crystal's structure and ground state.", "A partly filled 5f shell has several states in r²SCAN, and a calculation can end in one that is up to 0.1 eV per atom above the lowest, with another gap and another ranking of the magnetic orders.", "The ground state's moments on uranium are the spins alone, without the orbital moments that spin–orbit coupling brings. The real moments on uranium, and their order, may be quite different, or they may vanish.", "r²SCAN puts the filled 5f levels of uranium too high and the empty ones too low, which can close a gap, and then makes its magnetic order unreliable.", "Without a U, r²SCAN+rVV10 can turn an insulating sulfide or selenide with moments into a metal, as r²SCAN did GaV₄S₈ in our tests, though most such metals had no gap in HSE06 either.", "r²SCAN+rVV10 can give a metal moments that are too large, or that the real one lacks, and can choose the wrong order."], "caution": "Some of these results are doubtful; see the notes after them.", "values": {"plasma_frequency_eV": 0.52, "rms_fermi_velocity_1e5_m_per_s": 1.21, "resistivity_times_mean_free_path_1e-16_ohm_m2": 235, "lowest_plasma_frequency_eV": 0.03, "highest_plasma_frequency_eV": 0.83, "resistivity_times_mean_free_path_along_best_axis_1e-16_ohm_m2": 94.4, "resistivity_times_mean_free_path_along_worst_axis_1e-16_ohm_m2": null, "spin_polarisation_of_current_percent": 100}, "structure": {"cell": {"a": 7.082, "b": 12.234, "c": 8.401, "beta": 106.27}, "sites": [["Rb", "4g", 0, 0.1657, 0], ["Mn", "2c", 0, 0, 0.5], ["U", "4h", 0, 0.3335, 0.5], ["Se", "4i", 0.2628, 0, 0.3108], ["Se", "8j", 0.2285, 0.1642, 0.692]], "relaxed_in": "r²SCAN+rVV10", "starting_structure": "a calculated one from the Alexandria database"}, "ground_state": {"method": "r²SCAN+rVV10", "program": "dft", "energy_above_hull_meV_per_atom": 31, "magnetic_order": "ferromagnetic", "kind_of_order_is_decided_in_this_method": false}, "notes_on_the_results": {"notes": ["The plasma frequency is 0.83 eV along a, 0.34 along b and 0.03 normal to the ab plane, with a root mean square of 0.52.", "The resistivity times λ is 94.4 × 10⁻¹⁶ Ω m² along a, 461 along b and 46000 normal to the ab plane, with a harmonic mean of 235. A product of over 999 isn't given as a value, since it is only rough, and the k-mesh's noise can make it far too low.", "The mean plasma frequency is 0.52 eV for the majority spin and 0.00 eV for the minority spin, which add in squares. In these sums the two spins have 0.23 and 0.00 states per eV and atom. With one relaxation time, the current's spin polarisation is 100%, in favour of the majority spin.", "A plasma frequency under 0.2 eV may be mostly the k-mesh's noise.", "In this method it has few carriers, whose number rests on a slight overlap of the bands, so these figures are only rough.", "The remaining notes are on the crystal's structure and ground state.", "The magnetic order is undecided, since the lowest states are too close to rank with confidence."]}, "run_times": {"this_property": ["r²SCAN+rVV10 single point with band energies, 14 runs (11 atoms, 288 k-points, spin-polarised): from 38 s (bands at 196 k-points) to 3.8 min (bands at 705 k-points) on 16 vCPUs, summing to 25 min.", "BoltzTraP2, band interpolation and Boltzmann transport, 4 runs (11 atoms, 4 bands): from 3 s (72 irreducible k-points) to 8 s (1,268 irreducible k-points) on 4 vCPUs (AMD EPYC), summing to 18 s.", "BoltzTraP2, band interpolation and Boltzmann transport (11 atoms, 4 bands, 3,525 irreducible k-points): 31 s on 32 vCPUs (AMD EPYC).", "Together these used 7.0 vCPU-hours."]}}